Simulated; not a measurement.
{"formula": "HfNi9Si2", "space_group": "P4/mmm", "property": "Bader charges", "method": {"name": "r²SCAN, with Bader's analysis of the density", "program": "our DFT code", "known_error": "In our tests on over 100 crystals, our DFT code's and VASP's mean charges of an element differed by 0.01 e in the median, and by about 0.3 e at most, in perchlorates, where our DFT code's match a calculation with all the electrons."}, "notes": ["Sites are numbered by element in the order of the structure's list, and are given only where an element's atoms differ by 0.05 e or more.", "A Bader charge is not an oxidation state: in a salt it's usually smaller, and in an alloy it also counts how the atoms share the space.", "Our own script averages the atoms' charges, and gives any maximum of the density on a bond between two like atoms of a non-metal or metalloid to those atoms.", "Electrons between the atoms, as in an electride, count as an atom's unless the density has a maximum there.", "The values leave out spin–orbit coupling."], "structure": {"cell": {"a": 3.571, "c": 10.473}, "sites": [["Hf", "1a", 0, 0, 0], ["Ni", "1c", 0.5, 0.5, 0], ["Ni", "2e", 0, 0.5, 0.5], ["Ni", "2h", 0.5, 0.5, 0.3418], ["Ni", "4i", 0, 0.5, 0.1829], ["Si", "2g", 0, 0, 0.3396]], "relaxed_in": "r²SCAN", "starting_structure": "a calculated one from the Alexandria database"}, "values": {"mean_charges_e": {"Hf": 1.58, "Ni": -0.27, "Si": 0.42}, "charges_of_unlike_sites_e": {"Ni1": -0.56, "Ni2": -0.16, "Ni3": -0.1, "Ni4": -0.33}, "mean_basin_volumes_Å3": {"Hf": 11.6, "Ni": 11.1, "Si": 11.0}}, "ground_state": {"method": "r²SCAN", "program": "our DFT code", "energy_above_hull_meV_per_atom": 23, "magnetic_order": "none"}, "run_times": {"this_property": ["Our DFT code, r²SCAN single point with Bader charges (12 atoms, 726 k-points): 48 s on 4 vCPUs (AMD EPYC)."]}}